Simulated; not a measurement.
{"formula": "Rb6AuI2Br3", "space_group": "C2/m", "property": "band gap", "method": {"name": "HSE06, without phonons or spin–orbit coupling, but for the values that name the coupling", "program": "dft", "known_error": "In our tests on 150 semiconductors to which it gave 1 to 4 eV, HSE06 missed the measured gap by 0.3 eV on average, and was up to about 1 eV too narrow in ionic ones."}, "notes": ["The change that spin–orbit coupling makes to the gap is from HSE06 made self-consistent with it.", "Coordinates of k are in the reciprocal axes of the conventional cell."], "structure": {"cell": {"a": 21.619, "b": 4.945, "c": 9.93, "beta": 103.62}, "sites": [["Rb", "4i", 0.1625, 0, 0.5937], ["Rb", "4i", 0.1664, 0, 0.0706], ["Rb", "4i", 0.4954, 0, 0.2489], ["Au", "2a", 0, 0, 0], ["I", "4i", 0.3341, 0, 0.668], ["Br", "2c", 0, 0, 0.5], ["Br", "4i", 0.332, 0, 0.1653]], "relaxed_in": "r²SCAN+rVV10", "starting_structure": "a calculated one from the Alexandria database"}, "values": {"band_gap_eV": 3.98, "gap_type": "indirect", "valence_top_at": "zone-boundary point k = (0.5, 0.5, −0.5)", "conduction_bottom_at": "zone-boundary point k = (0, 0, 0.5)", "least_direct_gap_eV": 4.03, "least_direct_gap_at": "zone-boundary point k = (0.5, 0.5, −0.5)", "band_gap_with_spin_orbit_eV": 3.95, "gap_type_with_spin_orbit": "indirect, but nearly direct", "least_direct_gap_with_spin_orbit_eV": 3.97}, "ground_state": {"method": "r²SCAN+rVV10", "program": "dft", "energy_above_hull_meV_per_atom": 27, "band_gap_eV": 3.74, "band_gap_with_spin_orbit_eV": 3.67, "magnetic_order": "none"}, "run_times": {"this_property": ["HSE06 single point with band energies, 2 runs (12 atoms): 11 s (10 k-points, bands at 1 k-point) and 23 s (15 k-points, bands at 7 k-points) on 16 vCPUs (Intel Xeon).", "HSE06+SOC single point with band energies (12 atoms, 10 k-points, bands at 1 k-point): 54 s on 32 vCPUs (Intel Xeon).", "Together these used 38 vCPU-minutes."]}}